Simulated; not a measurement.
{"material": "amorphous SiO₂/largely crystalline HfO₂ with an oxide layer of 75% Gd and 25% Ba", "family": "dipole layers between amorphous silica and largely crystalline hafnia", "design": {"dopant": "Ba", "codopant": "Gd", "share": 75}, "added_cations_1e14_per_cm2": {"Ba": 1.81, "Gd": 5.44}, "method": "Learned potentials made this structure. NEP89 quenched the two films, and PET-MAD relaxed them, and then, with every mass set to 25 u, melted the middle of the stack at 5000 K, held it at 3200 K for 4.5 ps, cooled it to 1400 K in 9 ps and then to 100 K, and relaxed it. r²SCAN in VASP at 420 eV (PAW, Γ point, dipole correction) then relaxed it for up to 12 steps, towards 0.12 eV/Å. Atoms tagged 0 stayed where the potentials put them, and those tagged 2 moved as one body. A threshold shift is the vacuum step of a blank, which is the same stack with a layer of HfO₂, less this stack's. The learned potential is poor for open 4f shells, so it melted Y in place of Gd, and only the DFT relaxation tells the two apart. There Gd is trivalent, with its 4f electrons held in the core, so their levels are left out of the gap. Our DFT code has no PAW file of Eu, Gd or Yb with 4f in the core, so VASP calculated these cells. The undoped ones are our DFT code's.", "check_against_measurements": "This method missed its check: for six elements, differences between mean shifts were 0.32 V off, where 0.25 was allowed and predicting no change gives 0.44. That supports a large change's direction, and not its size. The other quantities are unchecked. No measured shift was compared for Ba. Measured with Gd alone, in other stacks: about −0.35 V from a cap of unknown dose, though +0.11 V without the gate's silicon overlayer (Caraveo-Frescas et al., Applied Physics Letters, 2012).", "limits": "There is no silicon channel, gate metal or fixed charge, and the layer was put at the interface by hand. The potentials have no explicit long-range electrostatics. PET-MAD's energies favour large dipoles more than r²SCAN's do, so it probably exaggerates differences between layers. The slab's free faces can set its gap. The melt's height is fixed by an assumed volume for each oxide, which the added thickness mostly repeats.", "note": "This is one small glass. Its step scatters from glass to glass by 0.6 to 1.2 V, depending on the layer, so only the mean of many is a prediction. A state's shares are of its weight inside VASP's PAW spheres, and another division would give other shares.", "zero_of_the_shifts": "The blank only adds HfO₂ to HfO₂, which should shift nothing, yet its vacuum step lies 0.26 ± 0.05 V from that of the stack with no layer, for an unknown cause. So the zero of these shifts is unsure by about that much, and those from the blank were mostly more negative than the measured ones.", "threshold_shift_of_all_cells_V": {"mean": -0.857, "standard_error": 0.074, "cells": 128, "mean_from_the_stack_with_no_layer": -0.592}, "r2SCAN": {"vacuum_step_hafnia_less_silica_eV": -0.047, "slab_gap_eV": 3.935, "highest_filled_state_shares": {"Si": 0.0, "O": 0.85, "Hf": 0.02, "Gd": 0.13, "Ba": 0.0}, "lowest_empty_state_shares": {"Si": 0.15, "O": 0.36, "Hf": 0.02, "Gd": 0.47, "Ba": 0.0}, "threshold_shift_V": -1.497, "largest_force_left_eV_per_angstrom": 0.21, "dopants": {"Ba": {"effective_coordination_number": 7.0, "oxygen_bond_angstrom": 2.745, "share_of_its_oxygens_on_Si": 0.14, "share_of_its_oxygens_on_Hf": 0.79}, "Gd": {"effective_coordination_number": 4.47, "oxygen_bond_angstrom": 2.23, "share_of_its_oxygens_on_Si": 0.45, "share_of_its_oxygens_on_Hf": 0.55}}, "Si_O_Si_bridges": 44, "oxygens_on_one_Si": 8, "O_O_bonds": 0}, "structure_from_the_learned_potentials": {"cell_angstrom": [10.5, 10.5, 29.0], "elements": "Si O Si Si Si O O O O Si O O Si O O O O O Si O O Si O O Si Si O Si O Si O O O O Si O O Si O Si O O O Si Si O Si Si Si O Si O O O Si O O O O O O O O Si O O O O O Si O O Hf O Hf O O O O O O Hf O O O Hf Hf O Hf O O Hf Hf Hf O O Hf O Hf O O Hf Hf Hf O Hf O O O Hf O O Hf Hf Hf O O O O O O Hf O O Hf O O O O O O O O O O Hf O O Hf Hf O O O O Gd O O O Gd Gd Gd Gd O O O Gd O O O Ba O O Ba", "tags": "0000100111000100000111001101100111011011100001101100001110011011110010002212121222122121222221112111211221222211221221211221112222211111121111111111111111111111111", "positions_angstrom": [[8.664, 9.329, 6.151], [10.185, 8.838, 6.09], [7.684, 6.596, 6.004], [7.259, 2.282, 8.43], [9.608, 9.438, 12.89], [2.057, 10.131, 6.072], [5.978, 1.662, 7.637], [3.02, 6.267, 12.005], [10.197, 3.525, 14.989], [2.766, 2.393, 9.02], [9.453, 3.037, 5.158], [3.985, 9.291, 7.548], [4.941, 5.082, 6.178], [10.127, 0.027, 9.306], [10.035, 4.465, 7.407], [1.264, 8.725, 8.136], [8.048, 9.364, 7.671], [1.68, 3.224, 8.204], [7.469, 8.053, 8.471], [1.762, 0.975, 12.931], [3.668, 7.311, 9.554], [1.926, 10.069, 12.228], [6.226, 5.941, 5.661], [8.746, 0.332, 5.541], [5.212, 4.382, 9.134], [4.171, 6.586, 10.966], [8.416, 2.32, 7.315], [9.267, 0.919, 10.338], [4.169, 3.154, 9.237], [5.539, 1.998, 6.091], [4.389, 0.881, 5.82], [8.724, 5.866, 10.872], [7.862, 8.183, 10.005], [7.83, 1.392, 9.701], [3.386, 0.126, 6.862], [2.037, 2.419, 10.523], [0.617, 4.651, 9.933], [2.026, 5.938, 6.025], [9.215, 0.138, 11.768], [4.879, 9.249, 11.679], [6.741, 3.683, 9.155], [6.88, 1.986, 5.168], [7.811, 8.13, 5.403], [4.512, 8.522, 8.849], [0.859, 4.606, 8.321], [9.866, 2.45, 10.686], [0.764, 3.353, 10.933], [1.22, 8.806, 6.515], [10.45, 4.698, 13.87], [5.11, 5.298, 10.462], [9.922, 4.499, 5.778], [8.8, 5.603, 5.382], [1.813, 5.718, 7.626], [5.887, 7.891, 8.33], [9.002, 7.424, 10.886], [0.438, 3.909, 12.432], [7.729, 5.61, 16.442], [4.932, 5.23, 7.781], [3.539, 5.602, 5.559], [1.703, 9.866, 10.613], [0.747, 9.113, 12.951], [0.9, 5.006, 5.261], [4.7, 9.609, 10.08], [0.644, 9.236, 9.546], [5.952, 10.159, 12.385], [8.939, 8.057, 12.384], [4.967, 3.49, 5.867], [1.839, 7.519, 5.772], [10.403, 7.954, 10.203], [8.409, 1.913, 5.744], [7.998, 6.759, 7.619], [3.024, 1.074, 8.105], [6.261, 5.198, 22.317], [7.373, 3.448, 22.026], [4.917, 0.022, 19.695], [10.094, 10.445, 21.829], [1.006, 3.064, 18.007], [7.703, 1.698, 23.84], [9.214, 4.823, 18.881], [4.894, 1.695, 23.792], [10.093, 3.44, 21.824], [3.597, 10.445, 23.415], [2.505, 8.633, 16.055], [2.124, 10.444, 22.023], [7.374, 10.45, 22.027], [1.804, 8.742, 17.902], [1.009, 1.695, 22.306], [8.975, 2.024, 19.472], [1.011, 8.695, 22.308], [2.452, 8.696, 23.838], [2.452, 1.698, 23.831], [8.849, 3.445, 23.413], [1.011, 5.194, 22.306], [10.431, 3.431, 19.649], [2.8, 1.126, 16.333], [7.818, 2.167, 16.281], [6.262, 8.699, 22.315], [5.503, 6.351, 17.867], [10.087, 6.831, 19.611], [6.178, 5.262, 20.203], [4.845, 10.448, 21.832], [4.594, 6.771, 19.715], [7.362, 5.41, 18.498], [8.848, 10.447, 23.415], [7.705, 5.196, 23.842], [2.37, 1.583, 18.298], [10.146, 1.696, 23.785], [4.895, 5.196, 23.791], [2.123, 6.945, 22.024], [6.258, 1.698, 22.316], [5.827, 0.324, 17.872], [3.655, 1.712, 19.887], [3.597, 6.944, 23.416], [3.595, 3.445, 23.415], [10.029, 0.122, 19.632], [10.092, 6.944, 21.825], [4.895, 8.695, 23.788], [2.986, 7.466, 18.84], [2.452, 5.195, 23.837], [0.776, 0.058, 18.04], [6.213, 1.614, 20.136], [8.851, 6.945, 23.416], [7.705, 8.701, 23.842], [0.934, 1.615, 20.183], [4.814, 3.43, 19.6], [3.644, 5.013, 19.742], [4.844, 6.945, 21.832], [10.147, 5.193, 23.781], [4.844, 3.445, 21.833], [2.124, 3.447, 22.02], [10.147, 8.69, 23.784], [3.837, 6.254, 15.29], [0.326, 7.309, 17.791], [5.587, 8.655, 20.139], [3.802, 3.122, 17.801], [5.677, 6.35, 15.883], [0.8, 5.247, 20.204], [7.373, 6.949, 22.032], [7.406, 1.582, 18.223], [7.917, 3.835, 15.176], [5.204, 7.641, 11.706], [8.479, 10.285, 18.448], [3.364, 10.078, 18.438], [8.234, 7.189, 19.041], [1.36, 1.936, 14.87], [3.376, 9.314, 12.516], [8.863, 5.05, 13.579], [5.308, 0.916, 15.041], [7.052, 0.676, 13.885], [4.457, 9.889, 16.299], [8.259, 4.022, 11.727], [2.508, 7.204, 13.92], [7.571, 2.747, 13.386], [5.976, 4.388, 15.07], [8.963, 9.942, 14.263], [4.467, 2.819, 15.724], [2.673, 3.466, 14.889], [0.451, 8.728, 20.067], [0.834, 5.936, 14.31], [8.566, 8.467, 16.627], [6.02, 8.283, 15.678], [6.49, 3.495, 18.3], [2.155, 5.254, 17.207]]}, "structure_after_r2SCAN": {"cell_angstrom": [10.5, 10.5, 29.0], "elements": "Si O Si Si Si O O O O Si O O Si O O O O O Si O O Si O O Si Si O Si O Si O O O O Si O O Si O Si O O O Si Si O Si Si Si O Si O O O Si O O O O O O O O Si O O O O O Si O O Hf O Hf O O O O O O Hf O O O Hf Hf O Hf O O Hf Hf Hf O O Hf O Hf O O Hf Hf Hf O Hf O O O Hf O O Hf Hf Hf O O O O O O Hf O O Hf O O O O O O O O O O Hf O O Hf Hf O O O O Gd O O O Gd Gd Gd Gd O O O Gd O O O Ba O O Ba", "tags": "0000100111000100000111001101100111011011100001101100001110011011110010002212121222122121222221112111211221222211221221211221112222211111121111111111111111111111111", "positions_angstrom": [[8.664, 9.329, 6.151], [10.185, 8.838, 6.09], [7.684, 6.596, 6.004], [7.259, 2.282, 8.43], [9.754, 9.394, 12.801], [2.057, 10.131, 6.072], [5.978, 1.662, 7.637], [2.953, 6.119, 11.81], [10.055, 3.576, 14.848], [2.772, 2.388, 9.013], [9.453, 3.037, 5.158], [3.985, 9.291, 7.548], [4.941, 5.082, 6.178], [10.165, 0.063, 9.246], [10.035, 4.465, 7.407], [1.264, 8.725, 8.136], [8.048, 9.364, 7.671], [1.68, 3.224, 8.204], [7.469, 8.053, 8.471], [1.663, 0.947, 12.853], [3.67, 7.284, 9.486], [1.996, 10.079, 12.154], [6.226, 5.941, 5.661], [8.746, 0.332, 5.541], [5.212, 4.371, 9.113], [4.15, 6.537, 10.885], [8.416, 2.32, 7.315], [9.305, 0.927, 10.306], [4.188, 3.139, 9.204], [5.539, 1.998, 6.091], [4.389, 0.881, 5.82], [8.764, 5.897, 10.686], [7.867, 8.222, 9.998], [7.847, 1.42, 9.703], [3.386, 0.126, 6.862], [2.077, 2.413, 10.509], [0.626, 4.645, 9.92], [2.026, 5.938, 6.025], [9.277, 0.084, 11.695], [4.946, 9.211, 11.634], [6.753, 3.694, 9.123], [6.88, 1.986, 5.168], [7.811, 8.13, 5.403], [4.512, 8.522, 8.849], [0.859, 4.606, 8.321], [9.91, 2.442, 10.622], [0.8, 3.342, 10.917], [1.22, 8.806, 6.515], [10.382, 4.695, 13.701], [5.164, 5.286, 10.43], [9.922, 4.499, 5.778], [8.8, 5.603, 5.382], [1.813, 5.718, 7.626], [5.887, 7.891, 8.33], [9.026, 7.442, 10.842], [0.535, 3.89, 12.39], [7.775, 5.485, 15.954], [4.932, 5.23, 7.781], [3.539, 5.602, 5.559], [1.788, 9.895, 10.531], [0.864, 9.013, 12.777], [0.9, 5.006, 5.261], [4.702, 9.601, 10.053], [0.674, 9.275, 9.529], [6.152, 10.013, 12.21], [9.0, 8.028, 12.361], [4.967, 3.49, 5.867], [1.839, 7.519, 5.772], [10.419, 8.015, 10.191], [8.409, 1.913, 5.744], [7.998, 6.759, 7.619], [3.024, 1.074, 8.105], [6.441, 4.982, 21.722], [7.552, 3.232, 21.431], [5.074, -0.193, 19.133], [10.274, 10.23, 21.234], [1.079, 2.771, 17.398], [7.883, 1.483, 23.245], [9.348, 4.619, 18.331], [5.074, 1.48, 23.197], [10.273, 3.225, 21.229], [3.776, 10.229, 22.82], [2.536, 8.504, 15.607], [2.304, 10.229, 21.428], [7.554, 10.234, 21.432], [1.893, 8.563, 17.472], [1.189, 1.479, 21.71], [9.125, 1.802, 18.905], [1.191, 8.479, 21.713], [2.632, 8.48, 23.243], [2.632, 1.482, 23.236], [9.029, 3.23, 22.818], [1.191, 4.978, 21.712], [10.551, 3.212, 19.071], [2.88, 0.982, 15.87], [7.899, 1.903, 15.742], [6.442, 8.484, 21.72], [5.67, 6.218, 17.37], [10.221, 6.601, 19.075], [6.327, 5.041, 19.643], [5.025, 10.232, 21.237], [4.742, 6.591, 19.167], [7.494, 5.222, 17.981], [9.028, 10.232, 22.82], [7.885, 4.981, 23.247], [2.532, 1.382, 17.842], [10.326, 1.48, 23.19], [5.075, 4.981, 23.196], [2.303, 6.729, 21.429], [6.438, 1.483, 21.721], [5.972, 0.09, 17.324], [3.853, 1.52, 19.373], [3.777, 6.729, 22.821], [3.774, 3.229, 22.82], [10.16, -0.068, 19.071], [10.272, 6.728, 21.23], [5.075, 8.479, 23.193], [3.137, 7.307, 18.337], [2.632, 4.979, 23.242], [0.895, -0.118, 17.498], [6.392, 1.393, 19.553], [9.031, 6.73, 22.821], [7.885, 8.486, 23.247], [1.1, 1.42, 19.608], [4.984, 3.238, 19.039], [3.823, 4.822, 19.174], [5.024, 6.73, 21.237], [10.327, 4.978, 23.186], [5.024, 3.23, 21.238], [2.304, 3.231, 21.425], [10.327, 8.475, 23.189], [3.855, 6.029, 14.988], [0.454, 7.111, 17.282], [5.76, 8.453, 19.562], [3.922, 2.929, 17.295], [5.734, 6.21, 15.388], [0.961, 5.011, 19.602], [7.553, 6.733, 21.437], [7.528, 1.348, 17.7], [7.906, 3.707, 14.811], [5.143, 7.582, 11.669], [8.619, 10.075, 17.899], [3.466, 9.91, 17.95], [8.375, 6.971, 18.544], [1.083, 1.818, 14.871], [3.472, 9.399, 12.465], [8.807, 4.981, 13.271], [5.334, 0.89, 14.577], [7.244, 0.62, 13.698], [4.513, 9.769, 15.75], [8.113, 4.017, 11.402], [2.449, 7.111, 13.741], [7.653, 2.648, 13.027], [5.991, 4.285, 14.557], [9.223, 9.934, 14.193], [4.334, 2.766, 15.114], [2.378, 3.402, 14.604], [0.63, 8.525, 19.48], [0.673, 5.988, 14.164], [8.67, 8.164, 16.141], [6.062, 8.123, 15.104], [6.666, 3.3, 17.732], [2.237, 5.064, 16.863]]}, "run_times": ["melt and quench of 2 cells with the learned potential PET-MAD, 64 runs (163 atoms): 2,073 to 5,103 s each on 4 vCPUs (AMD EPYC, Intel Xeon).", "r²SCAN relaxation in VASP, 128 runs (163 atoms): 1,079 to 4,768 s each on 16 vCPUs (AMD EPYC, Intel Xeon).", "HSE06 single point in VASP, 4 runs (163 atoms): 1,829 to 2,457 s each on 16 vCPUs (AMD EPYC, Intel Xeon)."]}